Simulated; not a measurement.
{"formula": "CaMoO4", "space_group": "I4_1/a", "property": "relaxed structure and ground state", "method": {"name": "PBEsol", "program": "VASP 6.6.1", "in_general": "The crystal is relaxed with density functional theory in VASP, a plane-wave PAW code, using PBEsol, a GGA functional, with spin. DFT starts from a learned potential's guess (PET-MAD or PET-OMat) where that lies near the starting structure, and from the starting structure too where the guess goes far. A few collinear magnetic orders are tried wherever a moment survives, and the relaxation keeps the starting symmetry unless such an order lowers it. All this is at 0 K, for perfectly ordered crystals, without zero-point energy, spin–orbit coupling, a Hubbard U or long-range dispersion forces. VASP gives the energies, forces and stresses, and our own optimiser moves the atoms and the cell, with the stress corrected for the finite cutoff."}, "structure": {"origin_choice": 2, "cell": {"a": 5.204, "c": 11.304}, "sites": [["Ca", "4a", 0, 0.25, 0.125], ["Mo", "4b", 0, 0.25, 0.625], ["O", "16f", 0.1522, 0.0068, 0.7106]], "relaxed_in": "PBEsol", "starting_structure": "a measured one from the Crystallography Open Database", "before_relaxation": {"space_group": "I4_1/a", "origin_choice": 2, "cell": {"a": 5.224, "c": 11.428}, "sites": [["Ca", "4a", 0, 0.25, 0.125], ["Mo", "4b", 0, 0.25, 0.625], ["O", "16f", 0.1481, 0.0066, 0.7094]]}}, "values": {"volume_Å3_per_atom": 12.75, "density_g_per_cm3": 4.34, "formation_energy_eV_per_atom": -2.599, "band_gap_eV": 3.36, "least_direct_gap_eV": 3.36, "magnetic_order": "none"}, "measured": ["Measured at 298 K: a = 5.224 Å and c = 11.428 Å (Murai et al., Journal of Mineralogical and Petrological Sciences, 2023; COD 1570754). The relaxed volume is 1.8% smaller. In the measured cell, the relaxed fractional coordinates put every atom within 0.03 Å of its measured place."], "notes_on_the_results": {"notes": ["Relaxed CaMoO₄: space group I4_1/a, 12 atoms in the primitive cell, 12.75 Å³ per atom, 4.34 g/cm³", "Neighbours: Ca has 8 O (4 at 2.42 and 4 at 2.45 Å) [CaO₈ triangular dodecahedron]. Mo has 4 O at 1.78 Å [MoO₄ tetrahedron, angles 107 to 114°]. O has 1 Mo at 1.78 Å and 2 Ca at 2.42 and 2.45 Å. The shortest Ca–Mo distance is 3.68 Å, Ca–Ca 3.84 Å and Mo–Mo 3.84 Å.", "Formation energy: −2.599 eV per atom, from fcc Ca (space group Fm-3m), bcc Mo (space group Im-3m) and O₂ molecules.", "Magnetism: no moments survive from a start with parallel spins.", "Band gap (PBEsol): 3.36 eV, direct, at Γ."]}, "run_times": {"this_calculation": ["VASP, PBEsol single point, 2 runs (12 atoms): 22 s (32 k-points, spin-polarised, light settings) and 26 s (128 k-points) on 16 vCPUs (AMD EPYC).", "The learned potential PET-OMat, finite-difference Hessian to precondition DFT's relaxation (12 atoms): 9 s on 4 vCPUs (AMD EPYC).", "VASP, PBEsol relaxation (12 atoms, 32 k-points, 3 steps): 50 s on 16 vCPUs (AMD EPYC).", "VASP, PBEsol single point with band energies (12 atoms, 75 k-points, bands at 83 k-points): 89 s on 16 vCPUs (Intel Xeon).", "Together these used 50 vCPU-minutes."]}}